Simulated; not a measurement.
{"formula": "C13H13N3OS", "space_group": "P2_1", "property": "Bader charges", "method": {"name": "r²SCAN+rVV10, with Bader's analysis of the density", "program": "our DFT code", "known_error": "In our tests on over 100 crystals, our DFT code's and VASP's mean charges of an element differed by 0.01 e in the median, and by about 0.3 e at most, in perchlorates, where our DFT code's match a calculation with all the electrons."}, "notes": ["Sites are numbered by element in the order of the structure's list, and are given only where an element's atoms differ by 0.05 e or more.", "A Bader charge is not an oxidation state: in a salt it's usually smaller, and in an alloy it also counts how the atoms share the space.", "Our own script averages the atoms' charges, and gives any maximum of the density on a bond between two like atoms of a non-metal or metalloid to those atoms.", "The remaining notes are on the crystal's structure and ground state.", "In a crystal of molecules, the gap in r²SCAN+rVV10 was typically 35 to 45% narrower than by G₀W₀ in our tests."], "values": {"mean_charges_e": {"C": 0.16, "H": 0.16, "O": -1.2, "N": -1.0, "S": -0.06}, "charges_of_unlike_sites_e": {"C1": -0.03, "C2": -0.04, "C3": -0.03, "C4": -0.01, "C5": -0.05, "C6": -0.04, "C7": -0.01, "C8": -0.02, "C9": 0.35, "C10": 0.02, "C11": 0.56, "C12": 0.61, "C13": 0.82, "H1": 0.03, "H2": 0.06, "H3": 0.07, "H4": 0.05, "H5": 0.06, "H6": 0.05, "H7": 0.05, "H8": 0.06, "H9": 0.04, "H10": 0.1, "H11": 0.44, "H12": 0.62, "H13": 0.48, "N1": -1.28, "N2": -0.84, "N3": -0.87}, "mean_basin_volumes_Å3": {"C": 9.8, "H": 5.4, "O": 17.9, "N": 12.7, "S": 31.7}}, "structure": {"cell": {"a": 9.031, "b": 5.103, "c": 12.437, "beta": 91.88}, "sites": [["C", "2a", 0.0224, 0, 0.178], ["C", "2a", 0.0079, 0.4744, 0.7151], ["C", "2a", 0.048, 0.3314, 0.8971], ["C", "2a", 0.1063, 0.2799, 0.6796], ["C", "2a", 0.1346, 0.2521, 0.5691], ["C", "2a", 0.146, 0.1421, 0.8654], ["C", "2a", 0.1782, 0.1087, 0.7557], ["C", "2a", 0.2307, 0.0658, 0.5338], ["C", "2a", 0.266, 0.4737, 0.3147], ["C", "2a", 0.2791, 0.9139, 0.718], ["C", "2a", 0.3039, 0.8978, 0.6075], ["C", "2a", 0.3514, 0.7381, 0.7927], ["C", "2a", 0.4017, 0.7107, 0.1781], ["H", "2a", 0.042, 0.1047, 0.3446], ["H", "2a", 0.0253, 0.3516, 0.9817], ["H", "2a", 0.0993, 0.1481, 0.1514], ["H", "2a", 0.0777, 0.3825, 0.5125], ["H", "2a", 0.1558, 0.5112, 0.2793], ["H", "2a", 0.198, 0.0188, 0.9267], ["H", "2a", 0.2534, 0.0421, 0.4494], ["H", "2a", 0.2635, 0.4839, 0.4019], ["H", "2a", 0.3013, 0.2784, 0.2899], ["H", "2a", 0.3306, 0.7563, 0.878], ["H", "2a", 0.4302, 0.7656, 0.3382], ["H", "2a", 0.4358, 0.6136, 0.6269], ["H", "2a", 0.4751, 0.4421, 0.9201], ["O", "2a", 0.3979, 0.7228, 0.5661], ["N", "2a", 0.3691, 0.6712, 0.2809], ["N", "2a", 0.4403, 0.5548, 0.7619], ["N", "2a", 0.4998, 0.9036, 0.1581], ["S", "2a", 0.3254, 0.5344, 0.0759]], "relaxed_in": "r²SCAN+rVV10", "starting_structure": "a measured one from the Crystallography Open Database"}, "ground_state": {"method": "r²SCAN+rVV10", "program": "our DFT code", "energy_above_hull_meV_per_atom": 206, "magnetic_order": "none"}, "run_times": {"this_property": ["Our DFT code, r²SCAN+rVV10 single point with Bader charges (62 atoms, 72 k-points): 28 s on 16 vCPUs (AMD EPYC)."]}}